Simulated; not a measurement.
{"material": "amorphous SiO₂/largely crystalline HfO₂ with an oxide layer of 75% P and 25% Zr", "family": "dipole layers between amorphous silica and largely crystalline hafnia", "design": {"dopant": "Zr", "codopant": "P", "share": 75}, "added_cations_1e14_per_cm2": {"P": 5.44, "Zr": 1.81}, "method": "Learned potentials made this structure. NEP89 quenched the two films, and PET-MAD relaxed them, and then, with every mass set to 25 u, melted the middle of the stack at 5000 K, held it at 3200 K for 4.5 ps, cooled it to 1400 K in 9 ps and then to 100 K, and relaxed it. r²SCAN at 500 eV (PAW, Γ point, dipole correction) then relaxed it for up to 12 steps, towards 0.12 eV/Å. Atoms tagged 0 stayed where the potentials put them, and those tagged 2 moved as one body. The undoped stacks' and crystalline oxides' values were calculated beforehand in the DFT code, with the same PAW files. A threshold shift is the vacuum step of a blank, which is the same stack with a layer of HfO₂, less this stack's. In trials with P alone, no chain of bonds joined the silica to the hafnia in 3 of 16 cells. The shift of such a cell is that of two separate faces with the oxide between them, and not of a bonded gate stack.", "check_against_measurements": "This method missed its check: for six elements, differences between mean shifts were 0.32 V off, where 0.25 was allowed and predicting no change gives 0.44. That supports a large change's direction, and not its size. The other quantities are unchecked. No measured shift was compared for P. No measured shift was compared for Zr.", "limits": "There is no silicon channel, gate metal or fixed charge, and the layer was put at the interface by hand. The potentials have no explicit long-range electrostatics. PET-MAD's energies favour large dipoles more than r²SCAN's do, so it probably exaggerates differences between layers. The slab's free faces can set its gap. The melt's height is fixed by an assumed volume for each oxide, which the added thickness mostly repeats.", "note": "This is one small glass. Its step scatters from glass to glass by 0.6 to 1.2 V, depending on the layer, so only the mean of many is a prediction. A state's shares are as the DFT code divides it among the atoms, and another division would give other shares.", "zero_of_the_shifts": "The blank only adds HfO₂ to HfO₂, which should shift nothing, yet its vacuum step lies 0.26 ± 0.05 V from that of the stack with no layer, for an unknown cause. So the zero of these shifts is unsure by about that much, and those from the blank were mostly more negative than the measured ones.", "threshold_shift_of_all_cells_V": {"mean": -0.471, "standard_error": 0.108, "cells": 128, "mean_from_the_stack_with_no_layer": -0.206}, "r2SCAN": {"vacuum_step_hafnia_less_silica_eV": -0.03, "slab_gap_eV": 3.423, "highest_filled_state_shares": {"Si": 0.0, "O": 0.95, "Hf": 0.04, "P": 0.0, "Zr": 0.0}, "lowest_empty_state_shares": {"Si": 0.02, "O": 0.3, "Hf": 0.02, "P": 0.02, "Zr": 0.65}, "threshold_shift_V": -1.765, "largest_force_left_eV_per_angstrom": 0.062, "dopants": {"P": {"effective_coordination_number": 3.95, "oxygen_bond_angstrom": 1.537, "share_of_its_oxygens_on_Si": 0.0, "share_of_its_oxygens_on_Hf": 0.82}, "Zr": {"effective_coordination_number": 4.68, "oxygen_bond_angstrom": 2.043, "share_of_its_oxygens_on_Si": 0.2, "share_of_its_oxygens_on_Hf": 0.6}}, "Si_O_Si_bridges": 46, "oxygens_on_one_Si": 4, "O_O_bonds": 0}, "structure_from_the_learned_potentials": {"cell_angstrom": [10.5, 10.5, 30.0], "elements": "Si O O Si O O Si O O O O O O O O O O O Si Si O Si O O O O Si Si O O Si O O Si Si O Si O Si Si O O O O Si Si O O O O O O O Si Si O O O Si Si Si O O Si O O O Si O O O Si O O O O Hf O O O O Hf O O O O Hf O O O O O O Hf O Hf O O Hf O O O O Hf Hf Hf Hf Hf O Hf Hf Hf Hf O Hf Hf Hf O Hf O O O O Hf O Hf O O O O O O O O O O Hf O O Hf O Hf O O O O O P O O O O O O O P P Zr O O P O O O O O O P Zr P O", "tags": "001001101000110110010000100110111011001001111000011011011100100101110101111211211112112222121222212212221121211121221122111221112212122211222112111111111111111111111111111", "positions_angstrom": [[9.808, 4.388, 6.076], [6.827, 3.411, 7.869], [10.164, 7.006, 11.975], [0.954, 9.727, 6.523], [6.502, 7.398, 5.527], [4.887, 6.839, 10.045], [2.868, 4.368, 9.107], [2.878, 5.903, 8.431], [8.608, 7.647, 9.86], [0.759, 0.532, 5.537], [5.803, 4.938, 6.079], [9.678, 7.114, 7.531], [4.321, 5.448, 12.291], [4.67, 1.141, 11.724], [9.866, 4.404, 7.69], [2.992, 8.371, 9.018], [4.135, 7.557, 15.506], [4.779, 7.23, 7.364], [6.358, 0.833, 6.511], [8.706, 0.269, 11.207], [8.28, 4.0, 5.681], [10.03, 7.358, 5.968], [0.396, 3.266, 5.583], [7.738, 0.859, 7.41], [6.061, 4.585, 10.24], [0.888, 8.255, 5.842], [6.811, 3.658, 6.273], [9.748, 8.167, 10.91], [3.022, 9.557, 11.216], [4.859, 0.7, 7.227], [10.464, 4.175, 9.174], [6.683, 6.089, 12.255], [3.27, 3.311, 13.364], [3.263, 0.778, 7.661], [5.801, 3.459, 9.105], [2.934, 4.138, 10.715], [3.914, 7.117, 8.707], [10.159, 9.804, 7.545], [6.171, 1.514, 11.188], [6.037, 6.415, 6.722], [4.265, 3.652, 8.688], [7.077, 2.748, 11.803], [5.958, 1.951, 9.667], [1.46, 3.616, 8.79], [5.471, 5.795, 11.177], [0.844, 1.93, 6.388], [7.196, 6.24, 7.881], [6.655, 10.052, 5.53], [10.175, 5.834, 5.401], [8.88, 4.156, 12.823], [2.186, 7.049, 11.179], [2.39, 1.992, 6.951], [0.586, 8.736, 10.151], [3.253, 0.642, 10.948], [7.415, 8.677, 5.924], [9.21, 9.38, 11.815], [9.373, 3.434, 10.196], [3.197, 0.919, 9.337], [9.21, 0.554, 8.057], [8.287, 7.394, 8.299], [8.724, 3.029, 11.662], [6.299, 2.237, 5.666], [8.869, 8.301, 5.28], [2.171, 8.464, 10.403], [10.222, 1.77, 7.587], [0.354, 5.484, 10.076], [7.089, 0.209, 11.357], [3.02, 4.475, 12.294], [7.6, 8.695, 7.566], [9.068, 0.415, 9.644], [2.43, 9.941, 7.191], [0.909, 6.081, 11.485], [3.743, 4.269, 17.953], [6.291, 3.45, 14.501], [3.338, 0.557, 18.6], [6.248, 9.142, 24.709], [7.359, 4.984, 13.742], [5.223, 6.123, 18.64], [2.75, 9.145, 24.711], [4.667, 2.471, 19.592], [8.968, 8.185, 19.773], [3.821, 6.129, 17.129], [8.963, 4.092, 16.959], [4.495, 6.739, 22.706], [10.02, 2.837, 20.711], [6.253, 7.747, 20.663], [4.493, 2.742, 24.283], [9.746, 6.703, 24.668], [0.997, 9.464, 22.898], [2.746, 3.89, 24.72], [7.815, 9.207, 17.357], [6.244, 1.449, 24.654], [2.673, 5.442, 21.011], [2.747, 0.079, 23.177], [0.989, 1.494, 22.698], [6.249, 0.08, 23.181], [4.492, 1.489, 22.697], [5.611, 9.321, 16.212], [9.748, 0.083, 23.184], [9.748, 9.147, 24.715], [9.644, 5.514, 21.07], [4.498, 9.462, 22.892], [7.997, 1.493, 22.701], [4.498, 7.996, 24.287], [0.91, 1.242, 20.635], [8.248, 1.679, 20.641], [0.994, 2.741, 24.288], [2.985, 2.466, 18.197], [6.241, 3.89, 24.71], [0.87, 4.614, 20.53], [7.922, 6.717, 20.504], [8.095, 2.282, 17.375], [7.999, 7.996, 24.288], [6.838, 0.897, 16.639], [6.245, 5.33, 23.187], [2.745, 5.331, 23.193], [4.453, 7.017, 20.408], [1.277, 1.131, 14.856], [0.997, 7.998, 24.292], [9.745, 1.451, 24.658], [1.518, 5.086, 12.601], [3.858, 8.965, 20.173], [0.578, 5.492, 18.717], [9.747, 5.333, 23.194], [8.0, 6.742, 22.705], [2.492, 9.168, 18.648], [9.644, 0.278, 21.103], [6.478, 0.573, 21.024], [7.997, 4.216, 22.9], [8.001, 9.464, 22.895], [3.052, 7.211, 18.684], [2.747, 6.702, 24.664], [8.827, 0.911, 18.707], [2.743, 1.448, 24.648], [0.996, 4.217, 22.906], [6.25, 6.7, 24.658], [9.586, 9.485, 18.479], [2.738, 0.545, 21.143], [4.492, 4.213, 22.895], [7.995, 2.744, 24.287], [9.744, 3.892, 24.72], [4.622, 0.482, 20.273], [1.806, 2.899, 19.719], [0.993, 6.744, 22.71], [0.255, 10.224, 16.736], [1.782, 6.116, 16.62], [0.856, 10.133, 19.35], [0.669, 6.487, 17.575], [6.212, 3.454, 17.0], [5.817, 10.173, 18.591], [7.84, 5.907, 18.267], [1.32, 2.014, 17.124], [4.26, 2.399, 15.726], [3.081, 9.388, 16.731], [9.329, 1.551, 11.985], [0.461, 1.126, 16.192], [4.125, 9.069, 15.675], [2.988, 1.42, 13.877], [9.809, 6.422, 16.741], [2.226, 1.254, 12.044], [6.533, 10.034, 17.287], [7.762, 5.796, 15.604], [4.728, 4.949, 15.628], [0.669, 7.961, 18.009], [9.583, 1.768, 16.014], [3.906, 10.02, 14.494], [6.235, 5.149, 20.862], [5.3, 3.536, 15.716], [5.722, 4.153, 19.157], [8.5, 5.534, 16.956], [7.455, 2.999, 19.226]]}, "structure_after_r2SCAN": {"cell_angstrom": [10.5, 10.5, 30.0], "elements": "Si O O Si O O Si O O O O O O O O O O O Si Si O Si O O O O Si Si O O Si O O Si Si O Si O Si Si O O O O Si Si O O O O O O O Si Si O O O Si Si Si O O Si O O O Si O O O Si O O O O Hf O O O O Hf O O O O Hf O O O O O O Hf O Hf O O Hf O O O O Hf Hf Hf Hf Hf O Hf Hf Hf Hf O Hf Hf Hf O Hf O O O O Hf O Hf O O O O O O O O O O Hf O O Hf O Hf O O O O O P O O O O O O O P P Zr O O P O O O O O O P Zr P O", "tags": "001001101000110110010000100110111011001001111000011011011100100101110101111211211112112222121222212212221121211121221122111221112212122211222112111111111111111111111111111", "positions_angstrom": [[9.808, 4.388, 6.076], [6.827, 3.411, 7.869], [10.155, 7.031, 11.96], [0.954, 9.727, 6.523], [6.502, 7.398, 5.527], [4.947, 6.927, 9.971], [2.876, 4.384, 9.095], [2.878, 5.903, 8.431], [8.599, 7.659, 9.854], [0.759, 0.532, 5.537], [5.803, 4.938, 6.079], [9.678, 7.114, 7.531], [4.391, 5.668, 12.221], [4.663, 1.188, 11.662], [9.866, 4.404, 7.69], [2.998, 8.382, 9.016], [4.317, 7.986, 15.058], [4.779, 7.23, 7.364], [6.358, 0.833, 6.511], [8.7, 0.292, 11.21], [8.28, 4.0, 5.681], [10.03, 7.358, 5.968], [0.396, 3.266, 5.583], [7.738, 0.859, 7.41], [6.056, 4.622, 10.213], [0.888, 8.255, 5.842], [6.811, 3.658, 6.273], [9.735, 8.193, 10.9], [2.932, 9.647, 11.196], [4.859, 0.7, 7.227], [10.474, 4.177, 9.174], [6.796, 6.279, 12.05], [3.475, 3.49, 13.221], [3.263, 0.778, 7.661], [5.802, 3.473, 9.102], [2.977, 4.292, 10.692], [3.914, 7.117, 8.707], [10.159, 9.804, 7.545], [6.182, 1.537, 11.171], [6.037, 6.415, 6.722], [4.265, 3.652, 8.688], [7.102, 2.767, 11.753], [5.969, 1.967, 9.648], [1.473, 3.614, 8.809], [5.534, 5.903, 11.09], [0.844, 1.93, 6.388], [7.196, 6.24, 7.881], [6.655, 10.052, 5.53], [10.175, 5.834, 5.401], [8.925, 4.248, 12.705], [2.17, 7.104, 11.152], [2.39, 1.992, 6.951], [0.559, 8.758, 10.116], [3.25, 0.708, 10.886], [7.415, 8.677, 5.924], [9.206, 9.4, 11.81], [9.381, 3.412, 10.148], [3.216, 0.945, 9.289], [9.21, 0.554, 8.057], [8.287, 7.394, 8.299], [8.739, 3.05, 11.629], [6.299, 2.237, 5.666], [8.869, 8.301, 5.28], [2.146, 8.513, 10.376], [10.222, 1.77, 7.587], [0.35, 5.482, 10.088], [7.083, 0.224, 11.349], [3.106, 4.684, 12.245], [7.6, 8.695, 7.566], [9.059, 0.41, 9.64], [2.43, 9.941, 7.191], [0.91, 6.12, 11.477], [3.744, 4.834, 17.546], [6.305, 3.759, 14.235], [3.428, 1.071, 18.085], [6.34, 9.812, 24.207], [7.466, 5.248, 13.564], [5.324, 6.653, 18.141], [2.842, 9.815, 24.209], [4.701, 3.0, 19.09], [9.099, 8.76, 19.371], [3.883, 6.638, 16.699], [9.028, 4.659, 16.541], [4.586, 7.409, 22.204], [10.096, 3.463, 20.225], [6.342, 8.338, 20.11], [4.584, 3.412, 23.781], [9.838, 7.373, 24.166], [1.088, 10.134, 22.396], [2.838, 4.56, 24.218], [7.923, 9.759, 16.948], [6.336, 2.119, 24.152], [2.779, 6.052, 20.505], [2.838, 0.749, 22.675], [1.08, 2.164, 22.196], [6.34, 0.75, 22.679], [4.584, 2.159, 22.195], [5.74, 9.785, 15.802], [9.839, 0.754, 22.682], [9.84, 9.817, 24.213], [9.751, 6.13, 20.568], [4.589, 10.132, 22.39], [8.088, 2.163, 22.199], [4.59, 8.666, 23.785], [1.006, 1.869, 20.144], [8.332, 2.327, 20.175], [1.086, 3.412, 23.786], [3.071, 2.979, 17.672], [6.333, 4.56, 24.208], [0.963, 5.206, 20.036], [8.017, 7.31, 20.025], [8.106, 2.856, 16.949], [8.091, 8.666, 23.786], [6.896, 1.426, 16.187], [6.336, 6.0, 22.685], [2.837, 6.001, 22.691], [4.543, 7.597, 19.931], [1.199, 1.539, 14.426], [1.089, 8.668, 23.791], [9.836, 2.121, 24.156], [1.58, 5.185, 12.61], [3.906, 9.534, 19.731], [0.673, 6.068, 18.213], [9.838, 6.003, 22.692], [8.092, 7.412, 22.204], [2.57, 9.72, 18.21], [9.723, 0.899, 20.582], [6.562, 1.207, 20.534], [8.089, 4.886, 22.398], [8.092, 10.134, 22.393], [3.153, 7.762, 18.216], [2.838, 7.373, 24.162], [8.86, 1.525, 18.246], [2.834, 2.118, 24.146], [1.087, 4.887, 22.404], [6.341, 7.37, 24.156], [9.664, 10.107, 18.119], [2.828, 1.173, 20.637], [4.584, 4.883, 22.393], [8.086, 3.414, 23.786], [9.836, 4.563, 24.218], [4.708, 1.039, 19.795], [1.872, 3.484, 19.195], [1.084, 7.414, 22.208], [0.185, 10.757, 16.316], [1.853, 6.756, 16.117], [0.962, 10.748, 18.871], [0.749, 7.086, 17.095], [6.241, 4.021, 16.662], [5.894, 10.713, 18.144], [7.971, 6.514, 17.872], [1.346, 2.509, 16.656], [4.262, 2.835, 15.614], [3.191, 9.829, 16.262], [9.334, 1.573, 11.975], [0.418, 1.649, 15.774], [4.282, 9.482, 15.269], [2.999, 1.651, 13.65], [9.88, 6.996, 16.27], [2.214, 1.485, 11.833], [6.639, 10.564, 16.859], [7.778, 6.33, 15.249], [4.716, 5.358, 15.177], [0.737, 8.544, 17.57], [9.579, 2.35, 15.567], [4.072, 10.393, 14.055], [6.28, 5.759, 20.418], [5.288, 3.973, 15.418], [5.736, 4.713, 18.771], [8.595, 6.111, 16.565], [7.502, 3.625, 18.794]]}, "run_times": ["melt and quench of 2 cells with the learned potential PET-MAD, 64 runs (171 atoms): 2,041 to 5,690 s each on 4 vCPUs (AMD EPYC, Intel Xeon).", "r²SCAN relaxation, 128 runs (171 atoms): 149 to 889 s each on 16 vCPUs (AMD EPYC, Intel Xeon).", "HSE06 single point, 4 runs (171 atoms): 454 to 640 s each on 16 vCPUs (AMD EPYC, Intel Xeon)."]}